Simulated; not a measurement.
{"formula": "NaRaPO4", "space_group": "P3m1", "property": "refractive index and optical absorption", "method": {"name": "r²SCAN by independent particles, moved to HSE06's gap, without excitons, local fields, phonons or spin–orbit coupling", "program": "dft", "known_error": "In our tests on 54 crystals with direct gaps over 1.2 eV, it missed the refractive index measured below the gap by 3% on average, while Abbe numbers were about a quarter too high, and absorption near the edge was often only half the measured."}, "notes": ["The onsets share the error of HSE06's gap. In our tests on 19 crystals other than halides to which it gave over 6 eV, HSE06 missed the measured gap, mostly an edge of absorption, by 0.65 eV on average, and was usually too narrow.", "The remaining notes are on the crystal's structure and ground state.", "Rough estimates, from structures that learned potentials relaxed, put some other structures of this formula higher, and DFT didn't calculate them.", "Nearly all the compounds of Ra from which the hull is built are copies of like elements' compounds, so a missing competing phase is likelier than usual.", "The gap in r²SCAN is typically 20 to 30% too narrow, by our tests."], "structure": {"cell": {"a": 5.685, "c": 7.455}, "sites": [["Na", "1a", 0, 0, 0], ["Na", "1b", "1/3", "2/3", 0.2005], ["Ra", "1a", 0, 0, 0.4802], ["Ra", "1c", "2/3", "1/3", 0.8371], ["P", "1b", "1/3", "2/3", 0.71], ["P", "1c", "2/3", "1/3", 0.2674], ["O", "1b", "1/3", "2/3", 0.5048], ["O", "1c", "2/3", "1/3", 0.4729], ["O", "3d", 0.1857, 0.8143, 0.7839], ["O", "3d", 0.8135, 0.1865, 0.1917]], "relaxed_in": "r²SCAN", "starting_structure": "a guess, made by putting other elements into another crystal's structure, with its cell estimated from like compounds, by learned potentials and a fit to DFT's volumes"}, "values": {"refractive_index_at_long_wavelengths": 1.67, "electronic_permittivity": 2.77, "refractive_index_at_589_nm": 1.68, "refractive_index_at_589_nm_by_polarisation": {"across c": 1.67, "along c": 1.69}, "birefringence_at_long_wavelengths": 0.015, "birefringence_at_589_nm": 0.016, "abbe_number": 69, "onset_of_direct_absorption_at_1_per_μm_eV": 7.25, "onset_above_band_gap_eV": 1.15, "onset_of_direct_absorption_at_10_per_μm_eV": 8.08, "direct_absorption_at_589_nm_per_μm": 0, "efficiency_of_an_ideal_solar_cell_0.5_μm_thick_by_direct_absorption_percent": 0.0}, "ground_state": {"method": "r²SCAN", "program": "dft", "energy_above_hull_meV_per_atom": 1, "magnetic_order": "none"}, "notes_on_the_results": {"notes": ["Every transition is moved up by 0.97 eV, which makes the least direct gap 6.10 eV, as in HSE06. That is also its band gap.", "The transition across r²SCAN's least direct gap, at Γ, is forbidden or nearly so: its Kane energy 2|p|²/m is under 0.01 eV. The first transition at that point whose mean Kane energy is 1 eV or more lies 1.28 eV higher.", "Direct absorption that is under 1 per μm, but can still matter in a thick piece, begins at the least direct gap of 6.10 eV.", "Some polarisation reaches 1 per μm at 7.11 eV, and at 7.50 eV all of them do, a spread of 0.39 eV. By axis, it is first reached at 7.11 eV across c and 7.50 eV along c.", "Up to 13 eV, the mean ε₂, smoothed by 0.1 eV, has peaks of 3.2 at 9.9 eV and 3.0 at 11.2 eV."]}, "run_times": {"this_property": ["HSE06 single point with band energies (14 atoms, 36 k-points, bands at 3 k-points): 18 s on 16 vCPUs (AMD EPYC).", "r²SCAN single point with independent-particle optics, 2 runs (14 atoms, 100 k-points): 31 s (1 k-point for the optics, 38 empty bands) and 5.8 min (55 empty bands, k·p interpolation between the k-points) on 4 vCPUs (Intel Xeon).", "Together these used 30 vCPU-minutes."]}}